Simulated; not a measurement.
{"formula": "MgO", "space_group": "Fm-3m", "property": "point defect", "of": {"defect": "Al on Mg's site"}, "method": {"name": "HSE06 supercell at one k-point, with the atoms relaxed from where r²SCAN left them after a search in PBEsol, and corrected for its size, with r²SCAN's changes of energy in a larger supercell of 160 atoms", "program": "VASP 6.6.1, with our DFT code for the band gap and the permittivities, and pydefect 0.10.1 for the correction", "known_error": "Twenty donors' levels were 0.13 eV from measured ones on average, but the eight deeper than 0.1 eV were 0.3 off and the worst 1.2; those tests had no larger supercell and no relaxation in the hybrid."}, "notes": ["Charges from +1 to −1 were calculated, in a supercell of 78 atoms whose images lie 9.9 Å apart. There, at one mean-value k-point, away from Γ, VASP relaxed seven defect structures with PBEsol, and then, with r²SCAN, the best at each charge that the defect held. A relaxation stops, often at its first step in the second functional, once it is predicted to gain under 4 meV more in the first or 8 meV in the second, and that gain is counted. One that runs out of steps may have up to 50 meV left. The size correction (after Kumagai and Oba) uses a static permittivity of 9.8.", "A DX centre isn't ruled out, since the search has missed that deep state of charge −1 in other such donors. Only the nearest neighbours are listed, so longer bonds may be left out.", "The remaining notes are on the crystal's structure and ground state.", "The gap in r²SCAN is typically 20 to 30% too narrow, by our tests."], "caution": "Some of these results are doubtful; see the notes after them.", "values": {"host_band_gap_eV": 6.54, "stable_charges": [1, 0], "further_charges_may_be_stable": true, "transition_levels": [{"charges": "+1/0", "above_valence_band_eV": 6.49, "below_conduction_band_eV": 0.05, "kind": "shallow donor"}]}, "structure": {"cell": {"a": 4.204}, "sites": [["Mg", "4a", 0, 0, 0], ["O", "4b", 0.5, 0.5, 0.5]], "relaxed_in": "r²SCAN", "starting_structure": "a measured one from the Crystallography Open Database"}, "ground_state": {"method": "r²SCAN", "program": "our DFT code", "energy_above_hull_meV_per_atom": 0, "magnetic_order": "none"}, "notes_on_the_results": {"notes": ["VASP then relaxed the perfect cell and two of the defect's structures in HSE06, on the same lattice. The perfect cell's atoms hardly moved. The valence-band top is the perfect cell's highest level, moved by r²SCAN's step from its k-point to the true top, and the gap of 6.5 eV is HSE06's by our DFT code.", "With r²SCAN, VASP also relaxed the states that are stable or nearly so in a larger supercell, of 160 atoms whose images lie 12.6 Å apart, and corrected them likewise. That changed their energies by −0.02 eV at +1. HSE06 wasn't run in that cell, and its energies at those charges are given the same changes.", "As the Fermi level rises through the gap, the defect's charge goes from +1 to 0. (+1/0) is shallow: no deeper state of its electron was found, and a hydrogen-like model with a calculated band mass of 0.37 free-electron masses binds it by roughly 0.053 eV. No negative state was found to be stable in the gap.", "Counting from the valence-band top, the study from r²SCAN's energies, in the same gap, has (+1/0) shallow, about 0.053 eV from the conduction-band bottom by a hydrogen-like model.", "At a charge of +1, it has 6 O at 1.98 Å, where Mg had 6 O at 2.10 Å.", "In HSE06 some of the charge is in a band at a charge of 0, so that state is left out.", "The defect's own relaxation in HSE06 gained 0.00 eV at +1.", "These further numbers aren't settled. A state at a charge of 0 isn't counted, since some of the charge is in a band. If it is counted, then by HSE06's own states, at +1 and 0, (+1/0) lies 0.20 eV inside the conduction band. The energy of so spread an electron depends on the cell. At its one k-point, the perfect crystal's lowest empty level lies 0.70 eV above the conduction-band bottom, and the electron gains up to 0.18 eV by exchange with itself.", "A shallow level's depth isn't the hybrid's own, since the model takes its mass and permittivity from the study in r²SCAN. HSE06 often makes so wide a gap too narrow, by a few tenths of an eV or, in the widest, by over 2 eV, so levels may lie further from one edge or both than is given, and one just inside the true gap may be missed.", "The remaining notes are on the crystal's structure and ground state.", "Learned potentials relaxed some other structures of this formula and put them higher, and DFT didn't calculate them, so one may still be lower."]}, "run_times": {"this_property": ["Our DFT code, r²SCAN single point (2 atoms, 8×8×8 k-mesh): 4 s on 4 vCPUs (Intel Xeon).", "Our DFT code, HSE06 single point (2 atoms, 7×7×7 k-mesh): 2 s on 16 vCPUs (Intel Xeon).", "Our DFT code, r²SCAN single point with band energies (2 atoms, 10×10×10 k-mesh, bands at 4 k-points): 6 s on 4 vCPUs (Intel Xeon).", "Our DFT code, r²SCAN DFPT Γ-point phonons, permittivity and Born charges with their ground state (2 atoms, 8×8×8 k-mesh, 8×8×8 k-mesh for the density and further k-points of its own for the field's response): 7 s on 4 vCPUs (Intel Xeon).", "pydefect, finite-size charge corrections, 11 runs: 2 to 3 s each on 4 vCPUs, summing to 30 s.", "Its runs, timed or not, include those on the perfect crystal, and the semilocal search for the defect's structures."]}}